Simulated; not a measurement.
{"formula": "Cs2CuSe2", "space_group": "C2/m", "property": "band gap", "method": {"name": "HSE06, without phonons or spin–orbit coupling", "program": "dft", "known_error": "In our tests HSE06 closed several narrow gaps, of up to 0.3 eV, and an optical one of 0.75 eV. A zero can also be false where the real crystal has a lower symmetry."}, "notes": ["The calculation keeps the crystal's symmetry, so it could miss a gap that needs orbitals or charges to order, or atoms to pair."], "values": {"band_gap_eV": 0.0}, "structure": {"cell": {"a": 13.381, "b": 3.995, "c": 13.171, "beta": 108.96}, "sites": [["Cs", "4i", 0.0918, 0, 0.4104], ["Cs", "4i", 0.3417, 0, 0.8813], ["Cu", "4i", 0.4012, 0, 0.2022], ["Se", "4i", 0.0656, 0, 0.8733], ["Se", "4i", 0.3407, 0, 0.3448]], "relaxed_in": "r²SCAN+rVV10", "starting_structure": "a calculated one from the Alexandria database"}, "ground_state": {"method": "r²SCAN+rVV10", "program": "dft", "energy_above_hull_meV_per_atom": 33, "band_gap_eV": 0.0, "magnetic_order": "none"}, "run_times": {"this_property": ["HSE06 single point with band energies (10 atoms, 54 k-points, bands at 9 k-points): 35 s on 16 vCPUs (Intel Xeon).", "HSE06 single point (10 atoms, 54 k-points): 33 s on 16 vCPUs (Intel Xeon).", "Together these used 18 vCPU-minutes."]}}